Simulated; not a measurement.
{"formula": "CuAlTe2", "space_group": "I-42d", "property": "the gap in a hybrid made for molecules, with unscreened exchange at long range", "method": {"name": "a long-range corrected hybrid, starting from the crystal as relaxed in r²SCAN+rVV10", "program": "dft", "settings": {"hybrid": "CAM-B3LYP"}, "run_in": "CAM-B3LYP", "as_run": ["The DFT code calculated the crystal as relaxed in r²SCAN+rVV10, with no atom moved, in CAM-B3LYP, which has 19% exact exchange at short range and 65% at long range, with parameters fitted to molecules."], "in_general": "CAM-B3LYP (Yanai et al., 2004) and LC-ωPBE (Vydrov and Scuseria, 2006) lack a crystal's screening. Spin–orbit coupling and zero-point motion are left out. Allowing for those, in our tests CAM-B3LYP's gaps were 1 to 3 eV too wide in semiconductors and main-group oxides, and LC-ωPBE's 4 to 5, reaching 5 and 7 with partly filled d shells. CAM-B3LYP was within about 1 eV in alkali halides and alkaline-earth fluorides. The DFT code gives the levels and the moments. Our own scripts find the band edges, taking levels between the k-mesh's points from a like hybrid of shorter range.", "caveats": ["Spin–orbit coupling, which is left out, may narrow this gap. In our tests on 257 tellurides, pooled over methods from PBE and r²SCAN to hybrids and G₀W₀, it took 0.2 eV off the gap in the median, and up to 0.6."]}, "notes": ["The DFT code calculated the crystal as relaxed in r²SCAN+rVV10, with no atom moved, in CAM-B3LYP, which has 19% exact exchange at short range and 65% at long range, with parameters fitted to molecules."], "structure": {"cell": {"a": 6.014, "c": 11.955}, "sites": [["Cu", "4a", 0, 0, 0], ["Al", "4b", 0, 0, 0.5], ["Te", "8d", 0.2408, 0.25, 0.125]], "relaxed_in": "r²SCAN+rVV10", "starting_structure": "a calculated one from the Materials Project"}, "values": {"band_gap_by_CAM-B3LYP_in_eV": 4.79}, "notes_on_the_results": {"notes": ["Band gap (CAM-B3LYP): 4.79 eV, direct, at Γ. Spin–orbit coupling, which is left out, may narrow this gap. In our tests on 257 tellurides, pooled over methods from PBE and r²SCAN to hybrids and G₀W₀, it took 0.2 eV off the gap in the median, and up to 0.6. r²SCAN+rVV10's own gap is 1.70 eV, and direct."]}, "run_times": {"this_calculation": ["CAM-B3LYP single point (8 atoms, 75 k-points): 30 s on 16 vCPUs (AMD EPYC).", "The DFT code, double-range-separated hybrid single point with band energies (8 atoms, 75 k-points, bands at 4 k-points): 64 s on 16 vCPUs (AMD EPYC).", "Together these used 25 vCPU-minutes."]}}